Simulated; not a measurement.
{"formula": "NiB2O4", "space_group": "C2/c", "property": "band gap and magnetic moments under pressure", "method": {"name": "r²SCAN+U (U = 2.4 eV on Ni), from cells of slightly less and more volume with the shape and atoms relaxed, at 0 K", "program": "dft", "known_error": "In our tests of r²SCAN on nine mostly stiff crystals without moments, the gap's dE/d ln V was on average 1.0 eV from the measured one and its dE/dP 7 meV per GPa, though a soft crystal's error per GPa can be many times that, and those tests say nothing of a magnet's slopes."}, "notes": ["The remaining notes are on the crystal's structure and ground state.", "The measured crystal that matches it was made under high pressure, and may be only metastable at normal pressure.", "In our tests on oxides of divalent Mn or Ni, the gap in r²SCAN with a U was mostly too narrow, by up to 1.8 eV.", "r²SCAN+U can choose the wrong magnetic order, or give one to a crystal that really has none."], "values": {"gap_slope_with_pressure_meV_per_GPa": 21.4, "gap_slope_with_log_volume_eV": -4.44, "least_direct_gap_slope_with_log_volume_eV": -4.53, "log_moment_slope_with_log_volume": -0.02, "hydrostatic_bulk_modulus_GPa": 207}, "structure": {"cell": {"a": 9.259, "b": 5.526, "c": 4.424, "beta": 108.31}, "sites": [["Ni", "4e", 0, 0.1528, 0.25], ["B", "8f", 0.1851, 0.3923, 0.872], ["O", "8f", 0.1372, 0.4096, 0.5299], ["O", "8f", 0.1443, 0.1498, 0.9806]], "relaxed_in": "r²SCAN+U (U = 2.4 eV on Ni)", "starting_structure": "a measured one from the Crystallography Open Database"}, "ground_state": {"method": "r²SCAN+U", "program": "dft", "energy_above_hull_meV_per_atom": 0, "band_gap_eV": 4.05, "magnetic_order": "antiferromagnetic"}, "notes_on_the_results": {"notes": ["With 2% less and more volume (steps of 0.02 in ln V), and the shape and atoms relaxed, in the same magnetic order, the pressure changes by +4.39 and −3.89 GPa, which is a bulk modulus of 207 GPa. Each 1% of volume changes a by 0.35%, b by 0.40% and c by 0.20%, and the angles too.", "The r²SCAN+U gap changes by +85 meV when squeezed and by −92 meV when stretched, so dE/d ln V is −4.44 eV and dE/dP is 21.4 meV per GPa.", "The least direct gap changes by +88 meV when squeezed and by −93 meV when stretched, so its dE/d ln V is −4.53 eV and its dE/dP is 21.9 meV per GPa.", "The integral of the spin density's size, which is 0.29 μB per atom, changes by +0.03% when squeezed and by −0.04% when stretched, so d ln m/d ln V is −0.02."]}, "run_times": {"this_property": ["r²SCAN+U relaxation in a fixed cell, 7 runs (28 atoms, 210 k-points, spin-polarised): from 23 s (3 steps) to 48 s (5 steps) on 16 vCPUs (AMD EPYC), summing to 3.9 min.", "r²SCAN+U single point with band energies, 3 runs (28 atoms, 210 k-points, bands at 58 k-points, spin-polarised): 17 to 22 s each on 16 vCPUs (AMD EPYC), summing to 58 s.", "Together these used 78 vCPU-minutes."]}}